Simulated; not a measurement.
{"formula": "K3PtH5", "space_group": "P4/mbm", "property": "effective masses", "method": {"name": "r²SCAN without spin–orbit coupling or phonons, as the bare bands' conductivity masses, averaged over each edge's carriers at 300 K", "program": "The DFT code and BoltzTraP2 26.3.1", "known_error": "In our tests against HSE06 with spin–orbit coupling, r²SCAN's mean masses were 8% off for the electrons of 12 semiconductors and 13% off for the holes of nine, which were mostly too light."}, "notes": ["A carrier's mass is the harmonic mean over directions.", "The distance to the next band is the least at one k-point, among the states within 0.1 eV of the edge.", "A density-of-states mass gives the effective density of states at 300 K, and can lie under the conductivity mass where a band isn't parabolic.", "Spin–orbit coupling on its heavy atoms can change the masses markedly.", "Coordinates of k are in the reciprocal axes of the conventional cell.", "The remaining notes are on the crystal's structure and ground state.", "The gap in r²SCAN is typically 20 to 30% too narrow, by our tests."], "structure": {"cell": {"a": 7.356, "c": 5.719}, "sites": [["K", "2a", 0, 0, 0], ["K", "4h", 0.1833, 0.6833, 0.5], ["Pt", "2d", 0, 0.5, 0], ["H", "2b", 0, 0, 0.5], ["H", "8k", 0.3869, 0.8869, 0.2011]], "relaxed_in": "r²SCAN", "starting_structure": "a calculated one from the Materials Project"}, "values": {"electron_mass_mₑ": 1.2, "electron_masses_by_direction_mₑ": {"in the ab plane": 1.2, "along c": 1.2}, "electron_density_of_states_mass_mₑ": 3.3, "effective_density_of_conduction_states_at_300_K_per_cm3": 1.5e+20, "conduction_bottom_at": "near k = (0.29, 0.29, 0)", "distance_to_the_next_conduction_band_eV": 0.0, "hole_mass_mₑ": 2.1, "hole_masses_by_direction_mₑ": {"in the ab plane": 2.1, "along c": 2.3}, "hole_density_of_states_mass_mₑ": 1.9, "effective_density_of_valence_states_at_300_K_per_cm3": 6.7e+19, "valence_top_at": "Z", "distance_to_the_next_valence_band_eV": 0.15}, "ground_state": {"method": "r²SCAN", "program": "dft", "energy_above_hull_meV_per_atom": 4, "magnetic_order": "none"}, "run_times": {"this_property": ["r²SCAN single point with band energies, 2 runs (18 atoms, 36 k-points): 8 s (bands at 1 k-point) and 12 s (bands at 27 k-points) on 4 vCPUs (AMD EPYC).", "r²SCAN single point with band energies, 5 runs (18 atoms, 36 k-points): from 8 s (bands at 147 k-points) to 15 s (bands at 320 k-points) on 16 vCPUs (AMD EPYC), summing to 54 s.", "BoltzTraP2, band interpolation and Boltzmann transport (18 atoms, 6 bands, 501 irreducible k-points): 15 s on 4 vCPUs (AMD EPYC).", "Together these used 17 vCPU-minutes."]}}